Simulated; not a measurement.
{"formula": "FeNiP6", "space_group": "C2/m", "property": "orbital make-up of the electronic states", "method": {"name": "r²SCAN, with Löwdin's projections of the states", "program": "our DFT code", "known_error": "In our tests on 61 crystals, our DFT code and VASP agreed within 0.05 eV on a centre and 1 point on a share nine times in ten, but another choice of orbitals often changes a share by 10 to 60% of itself, and typically moves a centre by 0.1 eV, or by 0.3 for an early metal's d and 0.7 for a metal's p."}, "notes": ["Our DFT code projects the states on free atoms' orbitals, made orthogonal by Löwdin's method, and our own script averages over energy, so counts and shares are approximate.", "A shell's centre is the mean energy of the middle 80% of its filled states, over all its element's atoms, and its marks are the means around their 10% and 90% points. Its count includes its share of the bonds, so a formally empty shell has one too.", "Energies are from the Fermi level, and states are counted down to −12 eV, or −17 for P 3p. A shell may have gaps between its marks, so its centre is a mean and needn't be a level. Weight in a distant band can pull a mark far out, and the centre too.", "Densities of states are of both spins, and are converged to about 5%, except beside narrow peaks and in dips. Those at the Fermi level are averaged over about 0.1 eV, so beside a steep edge they take in its tail.", "The rest of the states lies in shells that aren't named, such as most elements' outer s, or in no orbital, as between the atoms. Most metals' empty p shells aren't projected on, so their neighbours' counts and shares take in part of that weight."], "structure": {"cell": {"a": 10.913, "b": 7.736, "c": 7.725, "beta": 134.89}, "sites": [["Fe", "4e", 0.25, 0.25, 0], ["Ni", "4f", 0.25, 0.25, 0.5], ["P", "4i", 0.1471, 0, 0.5032], ["P", "4i", 0.1559, 0, 0.8025], ["P", "8j", 0.0056, 0.3549, 0.6568], ["P", "8j", 0.1449, 0.1512, 0.1397]], "relaxed_in": "r²SCAN", "starting_structure": "a calculated one from the Materials Project"}, "values": {"filled_shells": {"Fe 3d": {"electrons_per_atom": 7.1, "centre_eV": -2.15, "lower_mark_eV": -4.9, "upper_mark_eV": -1.0}, "Ni 3d": {"electrons_per_atom": 8.7, "centre_eV": -3.66, "lower_mark_eV": -5.5, "upper_mark_eV": -2.5}, "P 3p": {"electrons_per_atom": 3.4, "centre_eV": -4.66, "lower_mark_eV": -10.1, "upper_mark_eV": -1.7}}, "states_at_the_fermi_level_per_eV_per_atom": 0.039, "mean_states_per_eV_per_atom_in_ranges_from_the_fermi_level": {"−1.5 to 0 eV": 0.4, "−0.3 to 0 eV": 0.024, "0 to 0.3 eV": 0.077, "0 to 1.5 eV": 0.33}, "shares_at_the_fermi_level_percent": {"P 3p": 42, "Ni 3d": 26, "Fe 3d": 11, "the rest": 21}, "states_at_the_fermi_level_per_eV_per_atom_of_its_element": {"Fe 3d": 0.034, "Ni 3d": 0.083, "P 3p": 0.022}}, "ground_state": {"method": "r²SCAN", "program": "our DFT code", "energy_above_hull_meV_per_atom": 0, "magnetic_order": "none"}, "notes_on_the_results": {"notes": ["Within 1.5 eV of the Fermi level the density of states, per eV and atom and averaged over about 0.1 eV, is highest (1.05) at −1.45 eV. It stays above half of that from −1.83 to −1.02 eV, which reaches beyond those 1.5 eV. Within 1.5 eV of the Fermi level it is lowest (0.022) at −0.15 eV."]}, "run_times": {"this_property": ["Our DFT code, r²SCAN single point with density of states (16 atoms, 7×7×7 k-mesh, 12×12×12 k-mesh for the density of states): 70 s on 16 vCPUs (AMD EPYC)."]}}